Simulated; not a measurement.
{"formula": "Zn(N3)2", "space_group": "P2_1/c", "property": "dielectric response", "method": {"name": "r²SCAN perturbation theory for the field, and r²SCAN+rVV10 finite displacements for the vibrations, at 0 K", "program": "dft", "known_error": "In our tests against measurements, in r²SCAN, electronic permittivities of main-group and closed-shell compounds were typically 4% too high (65 crystals), and static ones under 20 were 4% off (85, mostly measured at room temperature)."}, "notes": ["The indices and the reflectance, at normal incidence, hold well below the gap and above the vibrations, and the polarisability is by Clausius and Mossotti's relation. A single permittivity is a mean over directions, and the single index and the reflectance follow from the mean electronic permittivity. The principal indices are listed lowest first, and the birefringence is their spread.", "Tensors have x along a and y in the plane of a and b, and a Born tensor is that of the atom at its site's listed position, with a row for each direction of the field. An element's sites are numbered in the structure's order.", "The listed frequencies are harmonic, at Γ and transverse, with each degenerate set given once. Stability away from Γ wasn't calculated.", "The remaining notes are on the crystal's structure and ground state.", "r²SCAN makes azides too stable beside N₂. So an azide can seem stable though the real one would release energy by giving off N₂.", "The gap in r²SCAN+rVV10 is typically 20 to 30% too narrow, by our tests."], "values": {"static_permittivity": 5.46, "electronic_permittivity": 3.03, "ionic_permittivity": 2.43, "refractive_index": 1.74, "principal_refractive_indices": [1.523, 1.786, 1.891], "birefringence": 0.368, "reflectance_below_the_gap": 0.073, "electronic_polarisability_Å3_per_formula_unit": 8.99, "static_permittivity_tensor": [[3.91, 0, 0.81], [0, 5.44, 0], [0.81, 0, 7.03]], "electronic_permittivity_tensor": [[2.42, 0, 0.34], [0, 3.19, 0], [0.34, 0, 3.48]], "born_charges_e": [{"site": "Zn", "mean": 2.32, "tensor": [[1.96, 0.04, 0.3], [-0.06, 2.41, -0.11], [0.05, 0.2, 2.58]]}, {"site": "N1", "mean": -1.57, "tensor": [[-0.79, -0.21, -0.59], [-0.32, -1.32, -0.66], [-0.67, -0.62, -2.6]]}, {"site": "N2", "mean": -0.7, "tensor": [[-0.11, -0.13, -0.09], [-0.11, -1.29, -0.77], [-0.09, -0.86, -0.71]]}, {"site": "N3", "mean": 1.06, "tensor": [[-0.14, -0.22, 0.13], [-0.15, 2.19, -1.37], [0.15, -1.55, 1.14]]}, {"site": "N4", "mean": -0.84, "tensor": [[-0.43, 0.2, -0.45], [0.31, -0.42, 0.75], [-0.62, 0.64, -1.66]]}, {"site": "N5", "mean": -1.49, "tensor": [[-1.04, 0.12, -0.13], [0.11, -2.07, 0.81], [-0.02, 1.0, -1.37]]}, {"site": "N6", "mean": 1.22, "tensor": [[0.54, 0.39, 0.83], [0.54, 0.5, 1.27], [1.2, 1.31, 2.63]]}], "infrared_active_frequencies_cm-1": [34, 42, 53, 71, 91, 102, 103, 112, 124, 129, 130, 155, 156, 209, 216, 262, 264, 270, 294, 392, 406, 422, 427, 591, 592, 599, 599, 682, 686, 710, 711, 1337, 1342, 1366, 1367, 2208, 2212, 2245, 2246], "permittivity_that_each_adds": [0.04, 0.18, 0.26, 0.0, 0.09, 0.16, 0.01, 0.0, 0.12, 0.05, 0.01, 0.01, 0.27, 0.25, 0.17, 0.06, 0.27, 0.13, 0.0, 0.07, 0.03, 0.0, 0.07, 0.0, 0.0, 0.0, 0.01, 0.01, 0.01, 0.01, 0.0, 0.01, 0.01, 0.0, 0.01, 0.02, 0.07, 0.02, 0.0], "other_optical_frequencies_cm-1": [38, 53, 61, 64, 81, 81, 97, 97, 112, 124, 129, 134, 146, 147, 149, 153, 210, 211, 290, 293, 336, 337, 354, 355, 422, 427, 591, 593, 600, 600, 685, 686, 710, 711, 1335, 1347, 1382, 1383, 2205, 2224, 2257, 2278], "highest_polar_longitudinal_frequency_cm-1": 2275}, "structure": {"cell": {"a": 3.433, "b": 16.053, "c": 7.275, "beta": 111.31}, "sites": [["Zn", "4e", 0.0558, 0.0847, 0.1026], ["N", "4e", 0.1604, 0.5378, 0.6741], ["N", "4e", 0.1965, 0.74, 0.6392], ["N", "4e", 0.2962, 0.7016, 0.2324], ["N", "4e", 0.3633, 0.0961, 0.5355], ["N", "4e", 0.3938, 0.6386, 0.3318], ["N", "4e", 0.4065, 0.5677, 0.8233]], "relaxed_in": "r²SCAN+rVV10", "starting_structure": "a calculated one from the Materials Project"}, "ground_state": {"method": "r²SCAN+rVV10", "program": "dft", "energy_above_hull_meV_per_atom": 405, "magnetic_order": "none"}, "notes_on_the_results": {"notes": ["Of the 2.43 that the ions add to the mean permittivity, 0.27 comes from the vibration at 264 cm⁻¹ (kinetic energy 76% N and 24% Zn), 0.27 from that at 156 cm⁻¹ (87% N and 13% Zn) and 0.26 from that at 53 cm⁻¹ (51% N and 49% Zn). The lowest vibration that adds 0.1 or more is at 42 cm⁻¹ (56% Zn and 44% N), and adds 0.18. The polar vibrations' mean frequency, weighted by what each adds and taken over inverse squares, is 95 cm⁻¹. That leaves out those under 42 cm⁻¹, which together add only 0.04.", "The lowest optical vibration's kinetic energy is 53% N and 47% Zn, and the highest one's 100% N.", "The structure's symmetry forbids piezoelectricity."]}, "run_times": {"this_property": ["r²SCAN+rVV10 finite-difference Γ-point phonons with their ground state (28 atoms, 28 k-points): 9 s on one H100 GPU.", "r²SCAN DFPT permittivity and Born charges with their ground state (28 atoms, 28 k-points, 28-point k-mesh for the density and further k-points of its own for the field's response): 14 s on 16 vCPUs (AMD EPYC).", "Together these used 3.7 vCPU-minutes and 9 s of an H100."]}}